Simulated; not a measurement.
{"formula": "KIO4", "space_group": "I4_1/a", "property": "relaxed structure and ground state", "method": {"name": "revPBE", "program": "dft", "in_general": "The crystal is relaxed with density functional theory in a plane-wave PAW code, using revPBE, a GGA functional, with spin. DFT starts from a learned potential's guess (PET-MAD or PET-OMat) where that lies near the starting structure, and from the starting structure too where the guess goes far. A few collinear magnetic orders are tried wherever a moment survives, and the relaxation keeps the starting symmetry unless such an order lowers it. All this is at 0 K, for perfectly ordered crystals, without zero-point energy, spin–orbit coupling, a Hubbard U or long-range dispersion forces."}, "values": {"volume_Å3_per_atom": 20.83, "density_g_per_cm3": 3.06, "formation_energy_eV_per_atom": -0.569, "band_gap_eV": 2.5, "least_direct_gap_eV": 2.55, "magnetic_order": "none"}, "structure": {"origin_choice": 2, "cell": {"a": 6.022, "c": 13.786}, "sites": [["K", "4a", 0, 0.25, 0.125], ["I", "4b", 0, 0.25, 0.625], ["O", "16f", 0.1164, 0.0308, 0.6982]], "relaxed_in": "revPBE", "starting_structure": "a calculated one from the Materials Project", "before_relaxation": {"space_group": "I4_1/a", "origin_choice": 2, "cell": {"a": 5.732, "c": 12.448}, "sites": [["K", "4a", 0, 0.25, 0.125], ["I", "4b", 0, 0.25, 0.625], ["O", "16f", 0.1337, 0.0309, 0.7048]]}}, "notes_on_the_results": {"notes": ["Relaxed KIO₄: space group I4_1/a, 12 atoms in the primitive cell, 20.83 Å³ per atom, 3.06 g/cm³", "Neighbours: K has 8 O (4 at 3.04 and 4 at 3.05 Å) [KO₈ triangular dodecahedron]. I has 4 O at 1.80 Å [IO₄ tetrahedron]. O has 1 I at 1.80 Å and 2 K at 3.04 and 3.05 Å.", "Formation energy: −0.569 eV per atom, from bcc K (space group Im-3m), solid I₂ (space group Cmce) and O₂ molecules.", "Magnetism: no moments survive from a start with parallel spins.", "Band gap (revPBE): 2.50 eV, indirect, from a point near k = (0.2, 0.27, 0) to Γ. The least direct gap is 2.55 eV, at Γ. Here k is in the reciprocal axes of the conventional cell."]}, "run_times": {"this_calculation": ["revPBE single point, 2 runs (12 atoms): 7 s (144 k-points) and 17 s (4×4×4 k-mesh, spin-polarised) on 4 vCPUs (Intel Xeon).", "revPBE relaxation, 2 runs (12 atoms): 5 s (36 k-points, 2 steps) and 53 s (4×4×4 k-mesh, 11 steps) on 4 vCPUs (Intel Xeon).", "revPBE single point with band energies, 2 runs (12 atoms, 36 k-points): 4 s (bands at 13 k-points) and 10 s (bands at 50 k-points) on 4 vCPUs (Intel Xeon).", "Together these used 6.4 vCPU-minutes."]}}